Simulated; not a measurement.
{"formula": "C28H28Br2Cd2N4O10", "space_group": "P-1", "property": "Bader charges", "method": {"name": "r²SCAN+rVV10, with Bader's analysis of the density", "program": "our DFT code", "known_error": "In our tests on over 100 crystals, our DFT code's and VASP's mean charges of an element differed by 0.01 e in the median, and by about 0.3 e at most, in perchlorates, where our DFT code's match a calculation with all the electrons."}, "notes": ["Sites are numbered by element in the order of the structure's list, and are given only where an element's atoms differ by 0.05 e or more.", "A Bader charge is not an oxidation state: in a salt it's usually smaller, and in an alloy it also counts how the atoms share the space.", "Our own script averages the atoms' charges, and gives any maximum of the density on a bond between two like atoms of a non-metal or metalloid to those atoms.", "The remaining notes are on the crystal's structure and ground state.", "The gap in r²SCAN+rVV10 is typically 20 to 30% too narrow, by our tests."], "values": {"mean_charges_e": {"N": -1.32, "H": 0.15, "Cd": 1.38, "C": 0.39, "O": -1.26, "Br": -0.11}, "charges_of_unlike_sites_e": {"H1": 0.08, "H2": 0.13, "H3": 0.03, "H4": 0.08, "H5": 0.11, "H6": 0.1, "H7": 0.04, "H8": 0.1, "H9": 0.63, "H10": 0.63, "H11": 0.01, "H12": 0.01, "H13": 0.09, "H14": 0.09, "C1": -0.01, "C2": 0.43, "C3": 1.05, "C4": 0.34, "C5": 1.69, "C6": 1.71, "C7": 0.0, "C8": 0.35, "C9": 0.0, "C10": 0.0, "C11": 0.01, "C12": 0.03, "C13": -0.11, "C14": 0.02}, "mean_basin_volumes_Å3": {"N": 11.8, "H": 5.8, "Cd": 15.1, "C": 9.0, "O": 16.4, "Br": 39.7}}, "structure": {"cell": {"a": 8.27, "b": 10.043, "c": 11.016, "alpha": 72.86, "beta": 75.38, "gamma": 65.91}, "sites": [["N", "2i", 0.028, 0.4171, 0.2486], ["N", "2i", 0.1865, 0.461, 0.059], ["H", "2i", 0.0573, 0.2912, 0.759], ["H", "2i", 0.0428, 0.2008, 0.2438], ["H", "2i", 0.0797, 0.7414, 0.092], ["H", "2i", 0.1742, 0.6534, 0.2354], ["H", "2i", 0.1617, 0.0698, 0.5445], ["H", "2i", 0.244, 0.2559, 0.0043], ["H", "2i", 0.2183, 0.6522, 0.9349], ["H", "2i", 0.2575, 0.5059, 0.8618], ["H", "2i", 0.5018, 0.3934, 0.641], ["H", "2i", 0.4483, 0.5566, 0.6387], ["H", "2i", 0.4588, 0.4763, 0.147], ["H", "2i", 0.4632, 0.6441, 0.0413], ["H", "2i", 0.4648, 0.756, 0.7321], ["H", "2i", 0.4938, 0.8381, 0.2482], ["Cd", "2i", 0.1474, 0.5723, 0.5562], ["C", "2i", 0.0718, 0.6626, 0.1837], ["C", "2i", 0.0807, 0.2959, 0.1941], ["C", "2i", 0.0941, 0.5157, 0.165], ["C", "2i", 0.1792, 0.3218, 0.0765], ["C", "2i", 0.2675, 0.3088, 0.4639], ["C", "2i", 0.2472, 0.8192, 0.462], ["C", "2i", 0.2655, 0.0614, 0.4615], ["C", "2i", 0.2797, 0.5315, 0.944], ["C", "2i", 0.3239, 0.9396, 0.4048], ["C", "2i", 0.3392, 0.172, 0.4108], ["C", "2i", 0.4534, 0.93, 0.295], ["C", "2i", 0.4753, 0.1595, 0.3051], ["C", "2i", 0.4723, 0.96, 0.7522], ["C", "2i", 0.4791, 0.4776, 0.9473], ["O", "2i", 0.1174, 0.3385, 0.5374], ["O", "2i", 0.1558, 0.8147, 0.5713], ["O", "2i", 0.2809, 0.7226, 0.3963], ["O", "2i", 0.3547, 0.3942, 0.4334], ["O", "2i", 0.396, 0.4795, 0.6626], ["Br", "2i", 0.2987, 0.9695, 0.9041]], "relaxed_in": "r²SCAN+rVV10", "starting_structure": "a measured one from the Crystallography Open Database"}, "ground_state": {"method": "r²SCAN+rVV10", "program": "our DFT code", "energy_above_hull_meV_per_atom": 191, "magnetic_order": "none"}, "notes_on_the_results": {"notes": ["The basins leave out 7% of the cell, where the density is under 0.001 electrons per bohr³.", "The remaining notes are on the crystal's structure and ground state.", "Its volume ends 6% smaller than in the measured structure from which it began. The calculation leaves out thermal and zero-point expansion."]}, "run_times": {"this_property": ["Our DFT code, r²SCAN+rVV10 single point with Bader charges (74 atoms, 60 k-points): 73 s on 16 vCPUs (AMD EPYC)."]}}